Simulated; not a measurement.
{"formula": "Cs2PtI4Br2", "space_group": "I4/mmm", "property": "electric field gradients and quadrupole couplings", "method": {"name": "r²SCAN+rVV10", "program": "dft", "known_error": "In our tests on 74 crystals, 83 quadrupole couplings of various elements lay typically 10% from the measured ones, and within 25% four times in five, though small ones can be far off."}, "notes": ["The gradients are for atoms at rest. Vzz is the tensor's principal value of largest size. A coupling is the size of eQVzz/h, for the isotope's tabulated quadrupole moment Q (Stone, IAEA, INDC(NDS)-0833, 2021).", "Spin–orbit coupling is left out, which can move the gradients at and beside Pt and I. In our tests it moved some heavy elements' by next to nothing, and Bi's in Bi₂Se₃ by over half."], "caution": "The crystal's structure or ground state is in some doubt; see the notes after the results.", "values": {"sites": {"Cs": {"Vzz_1e21_V_per_m2": -0.78, "asymmetry": 0.0, "isotope": "133Cs", "quadrupole_coupling_size_MHz": 0.064, "highest_NQR_line_MHz": 0.014}, "Pt": {"Vzz_1e21_V_per_m2": null}, "I": {"Vzz_1e21_V_per_m2": 82.2, "asymmetry": 0.02, "isotope": "127I", "quadrupole_coupling_size_MHz": 1367, "highest_NQR_line_MHz": 410}, "Br": {"Vzz_1e21_V_per_m2": 56.3, "asymmetry": 0.0, "Vzz_axis": "along c (towards a neighbouring Pt)", "isotope": "79Br", "quadrupole_coupling_size_MHz": 420, "highest_NQR_line_MHz": 210}}}, "structure": {"cell": {"a": 7.841, "c": 11.176}, "sites": [["Cs", "4d", 0, 0.5, 0.25], ["Pt", "2a", 0, 0, 0], ["I", "8h", 0.2425, 0.2425, 0], ["Br", "4e", 0, 0, 0.2239]], "relaxed_in": "r²SCAN+rVV10", "starting_structure": "a calculated one from the Alexandria database"}, "ground_state": {"method": "r²SCAN+rVV10", "program": "dft", "energy_above_hull_meV_per_atom": 9, "magnetic_order": "none"}, "notes_on_the_results": {"notes": ["In 10²¹ V/m², Vzz comes out as +2.39 (asymmetry 0.00) at Pt. That isn't given as a value, since it's what is left of large parts that cancel, on which our codes have disagreed.", "By Löwdin's projections, Br's p orbital along the axis of Vzz holds 1.48 electrons, and the two across it 1.91 each on average. These counts move charge from anions to cations, so they compare only between sites with like neighbours, and to about 0.03 electron. In our tests such counts followed large changes of a gradient, but not always those of about 10%.", "The remaining notes are on the crystal's structure and ground state.", "In r²SCAN+rVV10, a gap as narrow as this crystal's is often half the real one, or less."]}, "run_times": {"this_property": ["r²SCAN+rVV10 single point with electric field gradients (9 atoms, 5×5×5 k-mesh): 37 s on 4 vCPUs (Intel Xeon).", "r²SCAN+rVV10 single point (9 atoms, 5×5×5 k-mesh): 44 s on 4 vCPUs (Intel Xeon).", "Together these used 5.4 vCPU-minutes."]}}